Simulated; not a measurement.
{"series": "adsorption of a growth species, as the crystal changes (reaction: P₂(g) → P₂*; face: (111)B-2×2; cover: none)", "what_changes": "the crystal", "about": "These values are gathered from the members' own records, and the series may have further members that aren't given here. A pair of members is compared in the methods that have both. The methods disagree on it if two put it in opposite orders, each by more than any stated margin, and it's otherwise too close to tell if one is within that margin. Signs are counted likewise. A percentage is null where the mean size is within the margin. Agreement between methods doesn't show that they're right.", "quantities": [{"quantity": "the adsorption energy, in eV", "methods_and_checks": ["Plane-wave PAW DFT on slabs in the DFT code, with no zero-point terms. A learned potential proposed the structures, r²SCAN+rVV10 converged them, and any other method is a single point on those. This sort of step hasn't been checked against measurements. Where 17 of our saddles' energies from the gas were set against experiments, mostly for small molecules on silicon and metals, r²SCAN+rVV10 was off by 0.38 eV on average (70% of their mean size), and too low in 16. On the same structures the error was 0.30 eV (55%) in rev-vdW-DF2, 0.28 eV (51%) in RPBE. RPBE has no dispersion term, so can put a state that dispersion binds, as it does a large adsorbed molecule, far too high. The methods' agreement is therefore also counted without it."], "members": [{"member": "GaAs", "note": "Its own record lists a doubt. It opens a bond of the surface's as it binds.", "r²SCAN+rVV10": -1.43, "HSE06-D3(BJ)": -1.75, "rev-vdW-DF2": -1.25, "RPBE": -0.68, "ωB97M-V": -1.15}, {"member": "InAs", "note": "Its own record lists a doubt. It opens a bond of the surface's as it binds.", "r²SCAN+rVV10": -1.43, "HSE06-D3(BJ)": -1.74, "rev-vdW-DF2": -1.24, "RPBE": -0.74, "ωB97M-V": -1.15}], "agreement": {"margin": 0.03, "all methods but RPBE": {"on_each_member's_sign": {"agree": 2, "disagree": 0}, "on_each_pair's_order": {"agree": 0, "disagree": 0, "too_close_to_tell": 1}}, "all methods": {"on_each_member's_sign": {"agree": 2, "disagree": 0}, "on_each_pair's_order": {"agree": 0, "disagree": 0, "too_close_to_tell": 1}}, "HSE06-D3(BJ) against r²SCAN+rVV10": {"on_each_member's_sign": {"agree": 2, "disagree": 0}, "on_each_pair's_order": {"agree": 0, "disagree": 0, "too_close_to_tell": 1}, "mean_difference": -0.315, "mean_absolute_difference_as_percent_of_the_mean_size": 22.0, "mean_absolute_difference_in_changes_between_members_as_percent_of_their_mean_size": null}, "rev-vdW-DF2 against r²SCAN+rVV10": {"on_each_member's_sign": {"agree": 2, "disagree": 0}, "on_each_pair's_order": {"agree": 0, "disagree": 0, "too_close_to_tell": 1}, "mean_difference": 0.185, "mean_absolute_difference_as_percent_of_the_mean_size": 12.9, "mean_absolute_difference_in_changes_between_members_as_percent_of_their_mean_size": null}, "ωB97M-V against r²SCAN+rVV10": {"on_each_member's_sign": {"agree": 2, "disagree": 0}, "on_each_pair's_order": {"agree": 0, "disagree": 0, "too_close_to_tell": 1}, "mean_difference": 0.28, "mean_absolute_difference_as_percent_of_the_mean_size": 19.6, "mean_absolute_difference_in_changes_between_members_as_percent_of_their_mean_size": null}, "RPBE against r²SCAN+rVV10": {"on_each_member's_sign": {"agree": 2, "disagree": 0}, "on_each_pair's_order": {"agree": 0, "disagree": 0, "too_close_to_tell": 1}, "mean_difference": 0.72, "mean_absolute_difference_as_percent_of_the_mean_size": 50.3, "mean_absolute_difference_in_changes_between_members_as_percent_of_their_mean_size": null}}}]}